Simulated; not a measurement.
{"series": "Loss of NC4H8 from MMe3(NC4H8) as a radical, in the gas", "what_changes": "the central atom, M", "about": "These values are gathered from the members' own records, and the series may have further members that aren't given here. A pair of members is compared in the methods that have both. The methods disagree on it if two put it in opposite orders, each by more than any stated margin, and it's otherwise too close to tell if one is within that margin. Signs are counted likewise. A percentage is null where the mean size is within the margin. Agreement between methods doesn't show that they're right.", "quantities": [{"quantity": "the reaction's enthalpy at 298 K, in kJ/mol", "methods_and_checks": ["Single points, in Gaussian bases, on PBE0-D3(BJ) structures, with shared vibrational and spin–orbit terms. CCSD(T) is in a triple-zeta basis, with MP2's correction to quadruple zeta. A member may never have been made. The check that follows covers only the members that are marked as within it. On 36 measured main-group bond enthalpies (nearly all to H, halogens or alkyls, and none of them to Ga or In), ωB97M-V is off by a mean of 10 kJ/mol (3.1%), and passes the marks that were set beforehand."], "members": [{"member": "SiMe3(NC4H8)", "ωB97M-V": 399.2, "PBE0-D3(BJ)": 369.0, "r²SCAN-D4": 355.1, "ωB97M(2)": 400.4, "CCSD(T)": 396.0}, {"member": "GeMe3(NC4H8)", "ωB97M-V": 310.6, "PBE0-D3(BJ)": 295.6, "r²SCAN-D4": 281.4, "ωB97M(2)": 322.4, "CCSD(T)": 322.3}, {"member": "SnMe3(NC4H8)", "ωB97M-V": 260.4, "PBE0-D3(BJ)": 245.6, "r²SCAN-D4": 230.5, "ωB97M(2)": 270.7, "CCSD(T)": 270.6}], "agreement": {"margin": 4.0, "all methods": {"on_each_member's_sign": {"agree": 3, "disagree": 0}, "on_each_pair's_order": {"agree": 3, "disagree": 0}}, "PBE0-D3(BJ) against ωB97M-V": {"on_each_member's_sign": {"agree": 3, "disagree": 0}, "on_each_pair's_order": {"agree": 3, "disagree": 0}, "mean_difference": -20.0, "mean_absolute_difference_as_percent_of_the_mean_size": 6.2, "mean_absolute_difference_in_changes_between_members_as_percent_of_their_mean_size": 11.1}, "r²SCAN-D4 against ωB97M-V": {"on_each_member's_sign": {"agree": 3, "disagree": 0}, "on_each_pair's_order": {"agree": 3, "disagree": 0}, "mean_difference": -34.4, "mean_absolute_difference_as_percent_of_the_mean_size": 10.6, "mean_absolute_difference_in_changes_between_members_as_percent_of_their_mean_size": 10.7}, "ωB97M(2) against ωB97M-V": {"on_each_member's_sign": {"agree": 3, "disagree": 0}, "on_each_pair's_order": {"agree": 3, "disagree": 0}, "mean_difference": 7.77, "mean_absolute_difference_as_percent_of_the_mean_size": 2.4, "mean_absolute_difference_in_changes_between_members_as_percent_of_their_mean_size": 7.6}, "CCSD(T) against ωB97M-V": {"on_each_member's_sign": {"agree": 3, "disagree": 0}, "on_each_pair's_order": {"agree": 3, "disagree": 0}, "mean_difference": 6.23, "mean_absolute_difference_as_percent_of_the_mean_size": 2.6, "mean_absolute_difference_in_changes_between_members_as_percent_of_their_mean_size": 10.7}}}, {"quantity": "the length of the bond that breaks, in Å", "methods_and_checks": ["Relaxed in PBE0-D3(BJ), in the DFT code. On 33 measured gas-phase bond lengths, PBE0-D3(BJ) is off by a mean of 0.009 Å (0.5%), and passes the marks that were set beforehand."], "members": [{"member": "SiMe3(NC4H8)", "PBE0-D3(BJ)": 1.731}, {"member": "GeMe3(NC4H8)", "PBE0-D3(BJ)": 1.848}, {"member": "SnMe3(NC4H8)", "PBE0-D3(BJ)": 2.043}]}]}